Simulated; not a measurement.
{"material": "amorphous Zn₀.₆Y₀.₄O₁.₂ on AlGaAs₂", "family": "amorphous insulators on silicon, germanium and other cubic channels", "design": {"channel": "AlGaAs2", "host": "Zn", "guest": "Y", "share": 0.4, "nitrogen": 0}, "what": "one periodic stack of amorphous Zn₀.₆Y₀.₄O₁.₂ and AlGaAs₂(001), with two interfaces", "formula": "Al24Ga24Y28Zn42As40O96", "method": "A stack is periodic, with two abrupt interfaces on AlGaAs₂(001), and has no native oxide, interlayer, hydrogen or fixed charge. Both of the channel's faces end in Al and Ga. The insulator has just enough extra anions to take the electrons of the faces' cut bonds. The channel is an unstrained, ordered cell of eight atoms, and not a random alloy. The insulator was melted and quenched between the faces by the learned potential PET-MAD, with every mass set to 25 u, under restraints that keep the channel whole, its back bonds free of anions, the anions apart and the film unpolarised. Then r²SCAN relaxed it for up to about eight steps at one k-point, with the channel's inner planes held, and lined up the two sides by the potentials at their atoms. The insulator's edges are medians over 6 cells of the glass alone, which PET-MAD quenched and r²SCAN relaxed. They are from PBE0 with 1/ε∞ of exact exchange, in one snapshot of PET-MAD's zero-point and 300 K vibrations. The channel's edges are HSE06's at r²SCAN's lattice, with the valence edge raised as spin–orbit coupling raises r²SCAN's. The code is our DFT code, but for the channel's lattice and spin–orbit shift and the glass's ε∞, which are VASP's.", "check_against_measurements": {"summary": "This method failed its check, against internal photoemission from one group on 12 channels and photoemission from seven groups on silicon. Between channels, a change in the insulator's conduction edge over the channel's valence edge was 0.68 eV off (root mean square), where 0.5 was allowed and predicting no change gives 0.70. A change of insulator was 0.69 eV off for electrons, against 0.64, and 0.87 for holes, against 0.92. Without silica, both were about twice as far off as predicting no change. Against internal photoemission, the conduction edges of insulators other than silica lay 0.5 eV too low on silicon, on average, and 0.5 eV too high on germanium. Barriers for holes were 0.7 eV too high on average, and Al₂O₃'s and HfO₂'s on silicon 0.9 to 2.3 eV too high. Nine of the alloy channels weren't compared, SiGe among them. The channel's gap, which the barrier for electrons subtracts, is unchecked, as are the density, the permittivity and the bonds.", "properties": {}}, "caveats": ["The potential feels no long-range field, and it sets where the ions near the interface end up, and so the interface's dipole. Melting eight pairs again in r²SCAN moved their mean barriers by up to 0.7 eV, and the standard errors leave that out.", "A stack has a gap if r²SCAN gives it over 0.3 eV at its one k-point. The others are averaged in, and the mean is unsound if they are the majority.", "By our own rule, a cell is partly crystallised if its cations' strongest Bragg peak is over half a perfect crystal's. Glassy ones have 0.15 to 0.4 of it, and some lie between.", "The hybrid's gaps of these glasses can miss those of real films by about 2 eV either way. Silica's is 9.9 eV against a measured 8.9 (Afanas'ev and Stesmans, 2000)."], "this_stack": {"electron_barrier_ev": -0.163, "hole_barrier_ev": 2.619, "r2scan_gap_at_one_k_point_ev": 1.154}, "mean_of_all_stacks": {"electron_barrier_ev": -0.25, "hole_barrier_ev": 2.708, "percent_with_a_gap": 100.0}, "partly_crystallised": false, "strongest_bragg_peak_of_the_cations": 0.184, "mean_atom_of_the_channel_faces": {"bonds_to_insulator_anions": 2.125, "bonds_to_insulator_cations": 0.25, "bonds_along_the_face": 0.0, "share_with_under_four_bonds": 0.0}, "largest_force_left_ev_angstrom": 0.244, "quench_ps": 14.7, "structure_from_learned_potential": {"lattice_angstrom": [[11.347, 0.0, 0.0], [0.0, 11.347, 0.0], [0.0, 0.0, 33.831]], "sites_fractional": [["Al", 0.0052, 0.04, 0.4185], ["Ga", 0.2308, 0.2295, 0.4165], ["Al", 0.9776, 0.4762, 0.4198], ["Ga", 0.2686, 0.7662, 0.4227], ["Al", 0.5212, 0.9406, 0.4391], ["Ga", 0.7658, 0.2738, 0.4169], ["Al", 0.5347, 0.5105, 0.4254], ["Ga", 0.7452, 0.7416, 0.4307], ["As", 0.1254, 0.3782, 0.3777], ["As", 0.3873, 0.1164, 0.3828], ["As", 0.1234, 0.8814, 0.3828], ["As", 0.3792, 0.6196, 0.383], ["As", 0.6236, 0.3795, 0.3767], ["As", 0.8713, 0.1338, 0.3739], ["As", 0.6329, 0.8748, 0.3796], ["As", 0.8756, 0.6282, 0.3814], ["Al", 0.0036, 0.2541, 0.3345], ["Ga", 0.254, 0.0027, 0.338], ["Al", 0.0011, 0.751, 0.3384], ["Ga", 0.2527, 0.5032, 0.337], ["Al", 0.4959, 0.2467, 0.3368], ["Ga", 0.7472, 0.9992, 0.3355], ["Al", 0.5022, 0.751, 0.3382], ["Ga", 0.7539, 0.5069, 0.3362], ["As", 0.1246, 0.125, 0.2935], ["As", 0.3754, 0.375, 0.2935], ["As", 0.1246, 0.625, 0.2935], ["As", 0.3754, 0.875, 0.2935], ["As", 0.6246, 0.125, 0.2935], ["As", 0.8754, 0.375, 0.2935], ["As", 0.6246, 0.625, 0.2935], ["As", 0.8754, 0.875, 0.2935], ["Al", 0.0, 0.0, 0.2516], ["Ga", 0.25, 0.25, 0.2516], ["Al", 0.0, 0.5, 0.2516], ["Ga", 0.25, 0.75, 0.2516], ["Al", 0.5, 0.0, 0.2516], ["Ga", 0.75, 0.25, 0.2516], ["Al", 0.5, 0.5, 0.2516], ["Ga", 0.75, 0.75, 0.2516], ["As", 0.1246, 0.375, 0.2096], ["As", 0.3754, 0.125, 0.2096], ["As", 0.1246, 0.875, 0.2096], ["As", 0.3754, 0.625, 0.2096], ["As", 0.6246, 0.375, 0.2096], ["As", 0.8754, 0.125, 0.2096], ["As", 0.6246, 0.875, 0.2096], ["As", 0.8754, 0.625, 0.2096], ["Al", 0.0, 0.25, 0.1677], ["Ga", 0.25, 0.0, 0.1677], ["Al", 0.0, 0.75, 0.1677], ["Ga", 0.25, 0.5, 0.1677], ["Al", 0.5, 0.25, 0.1677], ["Ga", 0.75, 0.0, 0.1677], ["Al", 0.5, 0.75, 0.1677], ["Ga", 0.75, 0.5, 0.1677], ["As", 0.1246, 0.125, 0.1258], ["As", 0.3754, 0.375, 0.1258], ["As", 0.1246, 0.625, 0.1258], ["As", 0.3754, 0.875, 0.1258], ["As", 0.6246, 0.125, 0.1258], ["As", 0.8754, 0.375, 0.1258], ["As", 0.6246, 0.625, 0.1258], ["As", 0.8754, 0.875, 0.1258], ["Al", 0.0048, 0.994, 0.0843], ["Ga", 0.2474, 0.2553, 0.0845], ["Al", 0.9997, 0.4991, 0.0808], ["Ga", 0.2544, 0.7479, 0.0813], ["Al", 0.5045, 0.9949, 0.0831], ["Ga", 0.7528, 0.2484, 0.0828], ["Al", 0.5009, 0.5033, 0.0825], ["Ga", 0.7532, 0.7453, 0.0807], ["As", 0.1262, 0.3747, 0.039], ["As", 0.3829, 0.1332, 0.0461], ["As", 0.1271, 0.8722, 0.0394], ["As", 0.3876, 0.6314, 0.0367], ["As", 0.63, 0.3802, 0.041], ["As", 0.8827, 0.1188, 0.0431], ["As", 0.6247, 0.8688, 0.0358], ["As", 0.8781, 0.6216, 0.0342], ["Al", 0.0217, 0.2216, 0.999], ["Ga", 0.2392, 0.0302, 0.0067], ["Al", 0.9879, 0.7703, 0.9932], ["Ga", 0.2753, 0.4852, 0.9996], ["Al", 0.4862, 0.2736, 0.0013], ["Ga", 0.7845, 0.9773, 0.9997], ["Al", 0.5299, 0.7216, 0.9855], ["Ga", 0.7275, 0.5111, 0.9921], ["Zn", 0.9152, 0.2598, 0.5611], ["O", 0.1247, 0.9745, 0.7066], ["O", 0.6602, 0.8222, 0.688], ["O", 0.0509, 0.9873, 0.8901], ["Y", 0.7442, 0.2243, 0.9389], ["O", 0.9329, 0.9964, 0.4623], ["O", 0.8423, 0.3685, 0.7549], ["O", 0.3011, 0.2082, 0.6895], ["Zn", 0.5723, 0.0807, 0.5303], ["Zn", 0.5613, 0.6744, 0.5671], ["O", 0.6149, 0.1361, 0.6747], ["O", 0.946, 0.7769, 0.6492], ["Zn", 0.3107, 0.6609, 0.5461], ["Y", 0.6434, 0.5489, 0.8981], ["Zn", 0.1863, 0.5637, 0.4832], ["Zn", 0.9198, 0.4333, 0.4957], ["Zn", 0.8753, 0.9775, 0.5656], ["O", 0.8436, 0.7557, 0.4778], ["O", 0.0241, 0.9384, 0.7906], ["Zn", 0.881, 0.2818, 0.6367], ["O", 0.4757, 0.4461, 0.8971], ["Y", 0.7033, 0.2398, 0.7278], ["O", 0.5407, 0.4979, 0.5724], ["Zn", 0.4346, 0.1229, 0.6653], ["O", 0.6005, 0.6267, 0.7604], ["O", 0.0261, 0.5054, 0.899], ["Zn", 0.0788, 0.8588, 0.7451], ["O", 0.0157, 0.7547, 0.8577], ["O", 0.5645, 0.2022, 0.9649], ["Y", 0.4642, 0.7613, 0.6742], ["O", 0.9752, 0.1845, 0.8088], ["O", 0.0111, 0.169, 0.6427], ["Zn", 0.7122, 0.4571, 0.5761], ["Zn", 0.342, 0.3854, 0.927], ["O", 0.0353, 0.7325, 0.9461], ["O", 0.2586, 0.4076, 0.6191], ["Zn", 0.9625, 0.6645, 0.6913], ["O", 0.2506, 0.5287, 0.9472], ["O", 0.7583, 0.4404, 0.9403], ["O", 0.0757, 0.7025, 0.7324], ["O", 0.4909, 0.4307, 0.4667], ["O", 0.7168, 0.7495, 0.5581], ["O", 0.0254, 0.3239, 0.5212], ["O", 0.6243, 0.6262, 0.4416], ["Y", 0.2186, 0.5972, 0.7066], ["Y", 0.1276, 0.161, 0.502], ["O", 0.6214, 0.6114, 0.9664], ["Zn", 0.9103, 0.4282, 0.7061], ["O", 0.7888, 0.7472, 0.7897], ["O", 0.4764, 0.2408, 0.619], ["Zn", 0.9323, 0.5977, 0.8592], ["O", 0.1652, 0.3622, 0.8293], ["O", 0.5343, 0.7745, 0.6133], ["Y", 0.9124, 0.8492, 0.908], ["O", 0.7779, 0.3533, 0.6753], ["Y", 0.165, 0.652, 0.908], ["Zn", 0.8579, 0.6772, 0.5328], ["Zn", 0.1822, 0.1238, 0.7272], ["O", 0.5617, 0.0158, 0.7478], ["O", 0.0478, 0.4939, 0.6823], ["Zn", 0.6686, 0.0312, 0.8724], ["Y", 0.5253, 0.0078, 0.9593], ["Y", 0.3025, 0.2329, 0.8405], ["O", 0.4924, 0.2489, 0.5284], ["O", 0.474, 0.2162, 0.8136], ["O", 0.5565, 0.5691, 0.6672], ["O", 0.7502, 0.1583, 0.786], ["Zn", 0.9561, 0.097, 0.8602], ["O", 0.3468, 0.8541, 0.81], ["O", 0.813, 0.5973, 0.713], ["Y", 0.3563, 0.324, 0.7425], ["O", 0.2763, 0.0519, 0.8546], ["Zn", 0.6855, 0.7696, 0.8388], ["O", 0.2172, 0.2043, 0.5633], ["O", 0.9382, 0.2621, 0.8843], ["O", 0.5923, 0.9151, 0.8271], ["Zn", 0.2269, 0.5114, 0.8074], ["Y", 0.4356, 0.6857, 0.7912], ["O", 0.5301, 0.68, 0.856], ["Zn", 0.4023, 0.5428, 0.8608], ["O", 0.7859, 0.5741, 0.6174], ["O", 0.4833, 0.0381, 0.4785], ["Zn", 0.7888, 0.0726, 0.4761], ["O", 0.5189, 0.0085, 0.8976], ["O", 0.5562, 0.3598, 0.7436], ["O", 0.2538, 0.8267, 0.8954], ["O", 0.921, 0.2836, 0.9672], ["O", 0.687, 0.1896, 0.4561], ["O", 0.3294, 0.0095, 0.9613], ["O", 0.7335, 0.0204, 0.5281], ["O", 0.9817, 0.1035, 0.5522], ["O", 0.1242, 0.1225, 0.9793], ["Zn", 0.107, 0.1033, 0.594], ["O", 0.1989, 0.7324, 0.4733], ["Zn", 0.712, 0.7385, 0.7345], ["Y", 0.1061, 0.7683, 0.6034], ["Y", 0.1701, 0.8866, 0.8413], ["O", 0.7609, 0.2864, 0.5903], ["Zn", 0.9314, 0.4131, 0.9326], ["Y", 0.4781, 0.2319, 0.464], ["O", 0.8837, 0.8709, 0.9759], ["O", 0.261, 0.6254, 0.8464], ["O", 0.2841, 0.2485, 0.4688], ["O", 0.4938, 0.8089, 0.9456], ["O", 0.8719, 0.3786, 0.4409], ["O", 0.3978, 0.9529, 0.6561], ["Y", 0.3447, 0.9077, 0.5117], ["Zn", 0.5206, 0.7163, 0.4734], ["O", 0.7092, 0.1945, 0.8777], ["O", 0.3621, 0.4547, 0.6941], ["O", 0.3815, 0.6872, 0.7294], ["O", 0.1186, 0.9566, 0.6221], ["Zn", 0.4137, 0.8943, 0.5997], ["O", 0.8388, 0.0448, 0.7163], ["Zn", 0.7208, 0.5228, 0.6676], ["O", 0.2763, 0.8077, 0.5688], ["O", 0.8146, 0.9622, 0.6185], ["Y", 0.957, 0.991, 0.6636], ["O", 0.2817, 0.1563, 0.7729], ["O", 0.2006, 0.4543, 0.7556], ["Zn", 0.5447, 0.369, 0.8086], ["O", 0.0689, 0.2547, 0.7222], ["O", 0.2522, 0.7368, 0.6566], ["Zn", 0.6473, 0.2083, 0.624], ["O", 0.84, 0.5086, 0.5395], ["O", 0.4111, 0.4825, 0.803], ["Zn", 0.9191, 0.082, 0.7669], ["Y", 0.437, 0.4291, 0.634], ["Y", 0.4247, 0.0283, 0.7933], ["O", 0.2916, 0.5073, 0.5251], ["Zn", 0.9384, 0.5312, 0.5962], ["Y", 0.7754, 0.5401, 0.782], ["Y", 0.1569, 0.4102, 0.5655], ["O", 0.435, 0.0168, 0.5603], ["O", 0.6321, 0.8548, 0.465], ["Zn", 0.7186, 0.8534, 0.5131], ["O", 0.2368, 0.2652, 0.9029], ["Zn", 0.0866, 0.3477, 0.8797], ["O", 0.0375, 0.528, 0.4643], ["O", 0.9658, 0.818, 0.5503], ["Zn", 0.9076, 0.8407, 0.8172], ["O", 0.9263, 0.4811, 0.8178], ["O", 0.3995, 0.8413, 0.4471], ["Y", 0.031, 0.844, 0.4901], ["O", 0.9997, 0.37, 0.6051], ["O", 0.3765, 0.3628, 0.9831], ["O", 0.0845, 0.5931, 0.5755], ["Y", 0.2052, 0.0731, 0.9183], ["O", 0.102, 0.1449, 0.4354], ["Y", 0.75, 0.7822, 0.6246], ["Y", 0.8085, 0.2889, 0.8337], ["Y", 0.0403, 0.3469, 0.7782], ["Zn", 0.386, 0.1873, 0.5714], ["Zn", 0.6779, 0.0133, 0.7917], ["Zn", 0.5156, 0.5238, 0.7221], ["Zn", 0.6684, 0.9899, 0.7021], ["Y", 0.439, 0.8436, 0.8826], ["O", 0.4571, 0.7294, 0.5237], ["Zn", 0.2315, 0.9117, 0.6657], ["O", 0.7839, 0.6869, 0.8798], ["O", 0.7304, 0.0331, 0.9512], ["O", 0.1714, 0.9727, 0.5026], ["O", 0.6803, 0.4454, 0.8323], ["Y", 0.1353, 0.3175, 0.6632], ["O", 0.8275, 0.9579, 0.8571], ["Zn", 0.4655, 0.4302, 0.524]]}, "structure_after_r2scan": {"lattice_angstrom": [[11.347, 0.0, 0.0], [0.0, 11.347, 0.0], [0.0, 0.0, 33.831]], "sites_fractional": [["Al", 0.9989, 0.0353, 0.4175], ["Ga", 0.2255, 0.2265, 0.4169], ["Al", 0.972, 0.4733, 0.4193], ["Ga", 0.2611, 0.7651, 0.4216], ["Al", 0.5114, 0.9411, 0.438], ["Ga", 0.7583, 0.2703, 0.4164], ["Al", 0.5283, 0.5078, 0.4251], ["Ga", 0.7366, 0.7388, 0.4298], ["As", 0.123, 0.3764, 0.3782], ["As", 0.3836, 0.1147, 0.3828], ["As", 0.1185, 0.8791, 0.3819], ["As", 0.3742, 0.6186, 0.3828], ["As", 0.6193, 0.3789, 0.3762], ["As", 0.866, 0.1323, 0.3736], ["As", 0.6299, 0.8733, 0.3795], ["As", 0.8716, 0.6269, 0.3814], ["Al", 0.0016, 0.2523, 0.3347], ["Ga", 0.2517, 0.0012, 0.3376], ["Al", 0.9981, 0.7483, 0.3377], ["Ga", 0.2502, 0.5005, 0.3366], ["Al", 0.494, 0.2446, 0.3368], ["Ga", 0.7447, 0.9969, 0.335], ["Al", 0.5002, 0.7494, 0.3381], ["Ga", 0.752, 0.5048, 0.336], ["As", 0.1246, 0.125, 0.2935], ["As", 0.3754, 0.375, 0.2935], ["As", 0.1246, 0.625, 0.2935], ["As", 0.3754, 0.875, 0.2935], ["As", 0.6246, 0.125, 0.2935], ["As", 0.8754, 0.375, 0.2935], ["As", 0.6246, 0.625, 0.2935], ["As", 0.8754, 0.875, 0.2935], ["Al", 0.0, 0.0, 0.2516], ["Ga", 0.25, 0.25, 0.2516], ["Al", 0.0, 0.5, 0.2516], ["Ga", 0.25, 0.75, 0.2516], ["Al", 0.5, 0.0, 0.2516], ["Ga", 0.75, 0.25, 0.2516], ["Al", 0.5, 0.5, 0.2516], ["Ga", 0.75, 0.75, 0.2516], ["As", 0.1246, 0.375, 0.2096], ["As", 0.3754, 0.125, 0.2096], ["As", 0.1246, 0.875, 0.2096], ["As", 0.3754, 0.625, 0.2096], ["As", 0.6246, 0.375, 0.2096], ["As", 0.8754, 0.125, 0.2096], ["As", 0.6246, 0.875, 0.2096], ["As", 0.8754, 0.625, 0.2096], ["Al", 0.0, 0.25, 0.1677], ["Ga", 0.25, 0.0, 0.1677], ["Al", 0.0, 0.75, 0.1677], ["Ga", 0.25, 0.5, 0.1677], ["Al", 0.5, 0.25, 0.1677], ["Ga", 0.75, 0.0, 0.1677], ["Al", 0.5, 0.75, 0.1677], ["Ga", 0.75, 0.5, 0.1677], ["As", 0.1246, 0.125, 0.1258], ["As", 0.3754, 0.375, 0.1258], ["As", 0.1246, 0.625, 0.1258], ["As", 0.3754, 0.875, 0.1258], ["As", 0.6246, 0.125, 0.1258], ["As", 0.8754, 0.375, 0.1258], ["As", 0.6246, 0.625, 0.1258], ["As", 0.8754, 0.875, 0.1258], ["Al", 0.0056, 0.9931, 0.0837], ["Ga", 0.2484, 0.2536, 0.0844], ["Al", 0.002, 0.4972, 0.0815], ["Ga", 0.2532, 0.7484, 0.082], ["Al", 0.5033, 0.9964, 0.0832], ["Ga", 0.7546, 0.2454, 0.0835], ["Al", 0.5006, 0.5024, 0.0827], ["Ga", 0.7545, 0.7444, 0.0813], ["As", 0.1261, 0.3715, 0.039], ["As", 0.3815, 0.1312, 0.0449], ["As", 0.1276, 0.8708, 0.0386], ["As", 0.3831, 0.6304, 0.0377], ["As", 0.6292, 0.3739, 0.0426], ["As", 0.8839, 0.1182, 0.0425], ["As", 0.6253, 0.8719, 0.037], ["As", 0.8829, 0.621, 0.0357], ["Al", 0.022, 0.221, 0.9978], ["Ga", 0.239, 0.0275, 0.0046], ["Al", 0.9905, 0.7661, 0.9924], ["Ga", 0.2737, 0.4824, 0.9998], ["Al", 0.4862, 0.2719, 0.0009], ["Ga", 0.7868, 0.9751, 0.9994], ["Al", 0.5283, 0.7251, 0.9909], ["Ga", 0.7348, 0.5042, 0.9975], ["Zn", 0.9019, 0.2509, 0.5592], ["O", 0.1103, 0.9689, 0.7057], ["O", 0.6475, 0.8105, 0.6873], ["O", 0.0479, 0.9853, 0.8902], ["Y", 0.7446, 0.2228, 0.9377], ["O", 0.9275, 0.9941, 0.4621], ["O", 0.8397, 0.3603, 0.7502], ["O", 0.2923, 0.192, 0.6847], ["Zn", 0.5613, 0.0745, 0.5297], ["Zn", 0.5501, 0.6679, 0.5655], ["O", 0.6074, 0.126, 0.6732], ["O", 0.9304, 0.7758, 0.6468], ["Zn", 0.3012, 0.6551, 0.5445], ["Y", 0.6291, 0.5825, 0.9135], ["Zn", 0.181, 0.5614, 0.4799], ["Zn", 0.9053, 0.4285, 0.4941], ["Zn", 0.8618, 0.971, 0.5648], ["O", 0.8325, 0.7535, 0.4776], ["O", 0.0041, 0.934, 0.7905], ["Zn", 0.8731, 0.2777, 0.6347], ["O", 0.4855, 0.4577, 0.904], ["Y", 0.6939, 0.2357, 0.7229], ["O", 0.5297, 0.4918, 0.5714], ["Zn", 0.4281, 0.1124, 0.6628], ["O", 0.5867, 0.6236, 0.7638], ["O", 0.023, 0.4994, 0.8972], ["Zn", 0.0593, 0.8567, 0.745], ["O", 0.0088, 0.7476, 0.8571], ["O", 0.565, 0.1994, 0.9649], ["Y", 0.4482, 0.7506, 0.6735], ["O", 0.9554, 0.1771, 0.8071], ["O", 0.0015, 0.1661, 0.6432], ["Zn", 0.7008, 0.4509, 0.5749], ["Zn", 0.3426, 0.3876, 0.9269], ["O", 0.0375, 0.7274, 0.9452], ["O", 0.2536, 0.3943, 0.6088], ["Zn", 0.9404, 0.6633, 0.6887], ["O", 0.2451, 0.5255, 0.9476], ["O", 0.7556, 0.4491, 0.9431], ["O", 0.0504, 0.7025, 0.7304], ["O", 0.483, 0.4271, 0.4661], ["O", 0.7045, 0.7462, 0.5573], ["O", 0.008, 0.3131, 0.5184], ["O", 0.6174, 0.6234, 0.4415], ["Y", 0.1961, 0.5962, 0.7068], ["Y", 0.1151, 0.1514, 0.5005], ["O", 0.6266, 0.6139, 0.978], ["Zn", 0.8992, 0.4296, 0.7026], ["O", 0.7797, 0.7363, 0.7898], ["O", 0.4681, 0.2316, 0.6173], ["Zn", 0.9209, 0.5909, 0.859], ["O", 0.1492, 0.3437, 0.8282], ["O", 0.5211, 0.7624, 0.6133], ["Y", 0.9094, 0.8433, 0.9085], ["O", 0.7661, 0.3495, 0.6723], ["Y", 0.1642, 0.6434, 0.9057], ["Zn", 0.845, 0.6724, 0.5318], ["Zn", 0.1698, 0.1196, 0.7215], ["O", 0.5389, 0.988, 0.7455], ["O", 0.0314, 0.498, 0.6775], ["Zn", 0.6632, 0.0214, 0.8717], ["Y", 0.5273, 0.0074, 0.9599], ["Y", 0.307, 0.2307, 0.8371], ["O", 0.4824, 0.2439, 0.5282], ["O", 0.4807, 0.1641, 0.8123], ["O", 0.5337, 0.5521, 0.6684], ["O", 0.7291, 0.1539, 0.7824], ["Zn", 0.9462, 0.0929, 0.8609], ["O", 0.3138, 0.8433, 0.8015], ["O", 0.7939, 0.5908, 0.7114], ["Y", 0.3181, 0.3247, 0.7362], ["O", 0.2686, 0.0467, 0.8512], ["Zn", 0.6734, 0.7571, 0.8367], ["O", 0.2034, 0.1953, 0.561], ["O", 0.9281, 0.2554, 0.8848], ["O", 0.5778, 0.903, 0.8282], ["Zn", 0.2209, 0.4915, 0.8114], ["Y", 0.4138, 0.6851, 0.7935], ["O", 0.524, 0.6726, 0.8542], ["Zn", 0.4314, 0.51, 0.8552], ["O", 0.772, 0.5697, 0.6165], ["O", 0.4729, 0.0352, 0.4783], ["Zn", 0.7816, 0.0689, 0.4754], ["O", 0.5171, 0.0005, 0.8993], ["O", 0.5263, 0.3489, 0.7357], ["O", 0.2503, 0.8168, 0.8915], ["O", 0.9198, 0.2865, 0.9671], ["O", 0.6798, 0.1861, 0.4557], ["O", 0.3288, 0.0009, 0.959], ["O", 0.7228, 0.0155, 0.5271], ["O", 0.9696, 0.0955, 0.552], ["O", 0.1254, 0.1227, 0.9775], ["Zn", 0.0953, 0.0992, 0.5933], ["O", 0.1916, 0.7302, 0.4721], ["Zn", 0.696, 0.734, 0.7358], ["Y", 0.0923, 0.7641, 0.6013], ["Y", 0.1553, 0.8865, 0.8408], ["O", 0.7505, 0.2797, 0.5889], ["Zn", 0.9258, 0.4193, 0.9333], ["Y", 0.4695, 0.2289, 0.4638], ["O", 0.8828, 0.8645, 0.9759], ["O", 0.2849, 0.6076, 0.8442], ["O", 0.2752, 0.2441, 0.4695], ["O", 0.5062, 0.7878, 0.9441], ["O", 0.8641, 0.377, 0.4395], ["O", 0.3872, 0.9422, 0.6552], ["Y", 0.3346, 0.9026, 0.5106], ["Zn", 0.5092, 0.7161, 0.4711], ["O", 0.7016, 0.1861, 0.8775], ["O", 0.2998, 0.4381, 0.6843], ["O", 0.3746, 0.6567, 0.7298], ["O", 0.1051, 0.9515, 0.6213], ["Zn", 0.4035, 0.8859, 0.5987], ["O", 0.8241, 0.0427, 0.7146], ["Zn", 0.7019, 0.5172, 0.6659], ["O", 0.2651, 0.7995, 0.5684], ["O", 0.7979, 0.9601, 0.6175], ["Y", 0.9418, 0.9874, 0.6619], ["O", 0.268, 0.159, 0.7702], ["O", 0.1845, 0.4665, 0.7578], ["Zn", 0.5375, 0.3185, 0.7977], ["O", 0.0927, 0.2731, 0.7204], ["O", 0.2432, 0.7336, 0.6582], ["Zn", 0.6372, 0.1977, 0.6216], ["O", 0.8281, 0.504, 0.5386], ["O", 0.3897, 0.4092, 0.8086], ["Zn", 0.8909, 0.0694, 0.7681], ["Y", 0.4219, 0.4177, 0.6319], ["Y", 0.3892, 0.0145, 0.785], ["O", 0.2812, 0.5041, 0.5225], ["Zn", 0.9263, 0.5256, 0.5958], ["Y", 0.7645, 0.529, 0.7796], ["Y", 0.1412, 0.4054, 0.5592], ["O", 0.4254, 0.0091, 0.5597], ["O", 0.6207, 0.8533, 0.464], ["Zn", 0.7062, 0.8488, 0.5119], ["O", 0.2432, 0.2648, 0.9002], ["Zn", 0.0786, 0.3369, 0.8797], ["O", 0.0288, 0.5247, 0.4644], ["O", 0.9546, 0.8124, 0.5495], ["Zn", 0.8917, 0.8346, 0.818], ["O", 0.9084, 0.4711, 0.8183], ["O", 0.3904, 0.8408, 0.446], ["Y", 0.0211, 0.837, 0.489], ["O", 0.9903, 0.3651, 0.6025], ["O", 0.377, 0.3628, 0.9833], ["O", 0.0712, 0.588, 0.5744], ["Y", 0.2061, 0.0739, 0.9163], ["O", 0.0979, 0.1382, 0.434], ["Y", 0.7352, 0.779, 0.6234], ["Y", 0.7958, 0.2808, 0.8327], ["Y", 0.028, 0.3395, 0.7772], ["Zn", 0.3718, 0.182, 0.5697], ["Zn", 0.6314, 0.026, 0.7937], ["Zn", 0.5059, 0.523, 0.7249], ["Zn", 0.6545, 0.9787, 0.7023], ["Y", 0.437, 0.8381, 0.8839], ["O", 0.4469, 0.7244, 0.5223], ["Zn", 0.2188, 0.9089, 0.6641], ["O", 0.7758, 0.6856, 0.8816], ["O", 0.7312, 0.0324, 0.9515], ["O", 0.1607, 0.965, 0.5025], ["O", 0.6633, 0.4119, 0.8164], ["Y", 0.1339, 0.3272, 0.6579], ["O", 0.8231, 0.952, 0.8589], ["Zn", 0.4546, 0.4249, 0.5231]]}, "definitions": "The barrier for holes is the channel's valence edge less the insulator's, and that for electrons is the insulator's conduction edge less the channel's. By our own rule, the glass's valence edge passes over one filled level for every 20 anions, which in oxides usually puts it 0.2 to 0.7 eV under the highest, and with nitrogen can put it further. Its conduction edge passes over up to as many empty levels that are spread over fewer than ten atoms.", "run_times": ["r²SCAN and HSE06 on the channel's crystal in our DFT code (8 atoms): 41 s on 16 vCPUs (AMD EPYC).", "melt, quench and vibrations of the glass with PET-MAD, 6 runs (121 atoms): 2,053 to 3,051 s each on 4 vCPUs (AMD EPYC).", "r²SCAN relaxation of the glass in our DFT code, 6 runs (121 atoms): 161 to 612 s each on 16 vCPUs (AMD EPYC).", "levels of the glass in our DFT code, once with HSE06 and twice with dielectric-dependent PBE0, 6 runs (121 atoms): 383 to 697 s each on 16 vCPUs (AMD EPYC, Intel Xeon).", "melt and quench of the insulator on the channel with PET-MAD, 10 runs (254 atoms): 945 to 2,934 s each on 16 vCPUs (AMD EPYC, Intel Xeon).", "r²SCAN relaxation of the stack in our DFT code, 10 runs (254 atoms): 302 to 843 s each on 16 vCPUs (Intel Xeon)."]}